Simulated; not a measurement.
{"guest": "In", "face": "RuAl(100)", "about": "In in place of Ru, from the face inwards. That bears on whether it gathers at the face of a growing film of RuAl, or is buried in it. The face was cut from the crystal with a = 2.99 Å, with Al outermost.", "method": "Plane-wave PAW DFT in VASP 6.6.1, with its usual datasets at 450 eV. rev-vdW-DF2 made the structures, from the proposals of the learned potential PET-MAD. RPBE, BEEF-vdW and r²SCAN+rVV10 are single points on those, with all lengths scaled to each one's own lattice. The face is an ideal one, in a small cell with no other defect, and energies are electronic unless they say otherwise. The slab is Al40Ru32, 11.8 Å thick with its lowest 24 atoms held, in a cell of 0.72 nm² by 25.5 Å. Its k-mesh is 3×3 for structures and 4×4 shifted for energies, which are extrapolated from a Gaussian smearing of 0.2 eV, and have a dipole correction. The slab's runs have no spin, and each state was tested for a magnet from one start in rev-vdW-DF2. Against rev-vdW-DF2's, lengths are +1.0% in RPBE, +0.6% in BEEF-vdW, -0.4% in r²SCAN+rVV10. The guest is counted from InH3 less 3/2 H2, in the gas, and the atom that it replaces from solid Ru, which needn't be in equilibrium with this compound.", "search": "One Ru atom was replaced in each of 2 of its planes. At each site, PET-MAD relaxed 32 starts up to 1.5 Å off the site, and DFT the lowest one or two that stayed within 2.4 Å of it and left the other atoms on theirs. Any structure in which whole planes of the film had slid was set aside, even if lower, since these values are for the unfaulted film. The guest may be lower between the atoms, on top of the face, or where a neighbour has filled the site, none of which is sought here, and nor is any barrier.", "known_errors": ["Our check against measurements, mostly quoted ones, had only lone atoms in pure metals, with no halogen and only two on a lattice site. It added the interstitials' zero-point energies. For the deepest H's energy against the enthalpy of solution in the bulk, in 14 cases (H), rev-vdW-DF2 was off by a mean 0.11 eV (24% of their mean size), and by 21% in the changes between them, which met our mark. The first figure is 42% in RPBE, 52% in BEEF-vdW and 23% in r²SCAN+rVV10. For the face's state against the deepest, beside the enthalpy of segregation, in 15 cases (C, S, Si and H), rev-vdW-DF2 was off by a mean 0.29 eV (23% of their mean size), and by 56% in the changes between them, which missed our mark. The first figure is 25% in RPBE, 25% in BEEF-vdW and 30% in r²SCAN+rVV10. Those on a lattice site were off by 0.70 eV (50%) and 0.75 eV (79%), against measurements that we had marked beforehand as weak.", "In random samples, the differences between a case's states and tops moved by a mean 0.01 eV (1% of their mean size) and at most 0.10 eV, in 174 cases, with two more k-points each way in rev-vdW-DF2. Lone atoms' formation energies then moved by a mean 0.01 eV (1% of their mean size) and at most 0.14 eV, in 171 cases. The Bader charges' grid wasn't tested.", "Our DFT code, a second code with its own datasets, differed on the energies between states and tops by a mean 0.02 eV (1% of their mean size) and at most 0.14 eV, in 122 cases, and in r²SCAN+rVV10 by a mean 0.02 eV (1% of their mean size) and at most 0.15 eV, in 122 cases. It didn't repeat the formation energies.", "On lattice sites, a larger slab moved those differences in rev-vdW-DF2 by a mean 0.11 eV (13% of their mean size) and at most 0.53 eV, in 18 cases, and the formation energies by a mean 0.09 eV (5% of their mean size) and at most 0.59 eV, in 20 cases.", "Between the atoms, a larger slab moved those differences in rev-vdW-DF2 by a mean 0.08 eV (4% of their mean size) and at most 0.37 eV, in 9 cases, and the formation energies by a mean 0.05 eV (4% of their mean size) and at most 0.20 eV, in 9 cases.", "With three times the starts, on the same potential, 1 of 119 states and 1 of 15 tops were new or over 0.05 eV lower."], "sites": [{"site_under_the_outermost_atoms_Å": 1.3, "the_guest_lies": "in the site", "formation_energy_eV": {"rev-vdW-DF2": 0.09, "RPBE": 0.66, "BEEF-vdW": 0.41, "r²SCAN+rVV10": 0.24, "range": "0.57 eV, 163% of their mean size", "signs": "agree"}, "energy_over_that_at_4.3_Å_eV": {"rev-vdW-DF2": 1.08, "RPBE": 1.15, "BEEF-vdW": 1.17, "r²SCAN+rVV10": 1.37, "range": "0.29 eV, 24% of their mean size", "signs": "agree"}, "in_rev-vdW-DF2": {"move_off_the_site_Å": 0.08, "height_over_the_clean_face's_outermost_atoms_Å": -1.33, "nearest_neighbours_Å": {"Al": [2.75, 2.75, 2.75, 2.75, 2.8, 2.8, 2.8, 2.81], "Ru": [2.88, 2.88, 2.88, 2.88, 2.88]}, "bader_charge_e": -0.31, "largest_move_of_a_film_atom_Å": 0.33, "it_and_its_neighbours_Å": "In 0.00 0.00 -1.33; Al 0.00 2.25 -2.90; Al -2.25 0.00 -2.90; Al 2.26 0.00 -2.90; Al 0.00 -2.26 -2.90; Al 0.00 -2.31 0.26; Al 2.31 0.00 0.26; Al -2.31 0.00 0.26; Al 0.00 2.31 0.26; Ru 0.00 0.00 -4.21; Ru -2.03 2.03 -1.14; Ru 2.03 2.03 -1.14; Ru -2.03 -2.03 -1.14; Ru 2.03 -2.03 -1.14"}}, {"site_under_the_outermost_atoms_Å": 4.3, "the_guest_lies": "in the site", "formation_energy_eV": {"rev-vdW-DF2": -0.99, "RPBE": -0.48, "BEEF-vdW": -0.76, "r²SCAN+rVV10": -1.13, "range": "0.65 eV, 77% of their mean size", "signs": "agree"}, "in_rev-vdW-DF2": {"move_off_the_site_Å": 0.04, "height_over_the_clean_face's_outermost_atoms_Å": -4.26, "nearest_neighbours_Å": {"Al": [2.77, 2.77, 2.77, 2.77, 2.78, 2.78, 2.78, 2.78], "Ru": [2.91, 2.91, 2.91, 2.91, 2.93, 2.94]}, "bader_charge_e": -0.32, "largest_move_of_a_film_atom_Å": 0.22, "it_and_its_neighbours_Å": "In 0.00 0.00 -4.26; Al 0.00 -2.26 -5.86; Al 2.26 0.00 -5.86; Al -2.26 0.00 -5.86; Al 0.00 2.26 -5.86; Al -2.28 0.00 -2.67; Al 0.00 -2.28 -2.67; Al 0.00 2.28 -2.67; Al 2.28 0.00 -2.67; Ru 2.06 -2.06 -4.25; Ru -2.06 -2.06 -4.25; Ru -2.06 2.06 -4.25; Ru 2.06 2.06 -4.25; Ru 0.00 0.00 -1.33; Ru 0.00 0.00 -7.20"}}], "run_times": ["rev-vdW-DF2 single points on a crystal at several volumes in VASP, 2 runs (2 atoms): 370 to 379 s each on 16 vCPUs (AMD EPYC).", "RPBE single points on a crystal at several volumes in VASP, 2 runs (2 atoms): 29 to 45 s each on 16 vCPUs (AMD EPYC).", "BEEF-vdW single points on a crystal at several volumes in VASP, 2 runs (2 atoms): 378 to 384 s each on 16 vCPUs (AMD EPYC).", "r²SCAN+rVV10 single points on a crystal at several volumes in VASP, 2 runs (2 atoms): 96 to 132 s each on 16 vCPUs (AMD EPYC).", "a search with the learned potential PET-MAD, 3 runs (72 atoms): 42 to 75 s each on 16 vCPUs (AMD EPYC).", "rev-vdW-DF2 relaxation of a slab in VASP, with the learned potential PET-MAD choosing the steps, 4 runs (72 atoms): 925 to 1,530 s each on 16 vCPUs (AMD EPYC, Intel Xeon).", "rev-vdW-DF2 single point on a slab in VASP, with Bader's charges by critic2, 3 runs (72 atoms): 734 to 932 s each on 16 vCPUs (AMD EPYC).", "RPBE, BEEF-vdW and r²SCAN+rVV10 single points on a slab in VASP, 3 runs (72 atoms): 2,272 to 6,488 s each on 16 vCPUs (AMD EPYC, Intel Xeon).", "rev-vdW-DF2 test for spin in VASP, 3 runs (72 atoms): 2,073 to 2,615 s each on 16 vCPUs (AMD EPYC, Intel Xeon).", "rev-vdW-DF2 relaxation of a molecule, and its single points in four functionals, in VASP, 2 runs (2 to 4 atoms): 132 to 344 s each on 16 vCPUs (AMD EPYC)."]}